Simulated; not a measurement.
{"formula": "Ba3Pb2(BO3)3Br", "space_group": "C222_1", "property": "spin–orbit splittings at the band edges", "method": {"name": "r²SCAN with spin–orbit coupling", "program": "dft", "known_error": "In our tests on 11 semiconductors with no atom heavier than tellurium, r²SCAN's split-off energies were typically 5% under the measured ones (in Carrier and Wei, arXiv:cond-mat/0403409), while its gaps are usually too narrow, and its spin splittings have had only one test against measurement (Sakano et al., arXiv:1205.3005)."}, "notes": ["The bands, and so the gap, were made self-consistent with spin–orbit coupling, with no atom moved.", "Coordinates of k are in the reciprocal axes of the conventional cell.", "The remaining notes are on the crystal's structure and ground state.", "The gap in r²SCAN is typically 20 to 30% too narrow, by our tests.", "With spin–orbit coupling a gap in r²SCAN is usually too narrow, so it needn't be nearer the real one than the gap without."], "structure": {"cell": {"a": 10.576, "b": 14.161, "c": 8.139}, "sites": [["Ba", "4a", 0.2399, 0, 0], ["Ba", "4b", 0, 0.3481, 0.25], ["Ba", "4b", 0, 0.6485, 0.25], ["Pb", "8c", 0.1521, 0.1185, 0.4157], ["B", "4a", 0.619, 0, 0], ["B", "8c", 0.2121, 0.2179, 0.0422], ["O", "4a", 0.489, 0, 0], ["O", "8c", 0.139, 0.1622, 0.1439], ["O", "8c", 0.1636, 0.3033, 0.9892], ["O", "8c", 0.169, 0.3103, 0.4937], ["O", "8c", 0.1823, 0.4937, 0.8503], ["Br", "4b", 0, 0.9126, 0.25]], "relaxed_in": "r²SCAN", "starting_structure": "a calculated one from the Materials Project"}, "values": {"r²SCAN_gap_without_the_coupling_eV": 3.7, "r²SCAN_gap_with_the_coupling_eV": 3.15, "valence_top_at": "Γ", "conduction_bottom_at": "near k = (0.33, 0, 0)", "valence_spin_splitting_meV": 0, "valence_spin_splitting_coefficient_α_eV_Å": 0.07, "conduction_spin_splitting_meV": 240, "conduction_spin_splitting_coefficient_α_eV_Å": 0.7}, "ground_state": {"method": "r²SCAN", "program": "dft", "energy_above_hull_meV_per_atom": 0, "magnetic_order": "none"}, "notes_on_the_results": {"notes": ["Without the coupling, neither edge is a threefold level that lies clear of the other bands, so no split-off energy is given.", "Spins at the valence edge: the band's two branches lie within 1 meV of each other. Near Γ they part by 2αk, with a linear coefficient α of 0.07 eV Å along [0 0 1], under 0.05 along [1 0 0], and next to nothing at right angles to both. The spins point towards the point or away from it, in a radial pattern, one way where k lies along [1 0 0] and the other way where it lies across that. Their component along any one axis makes up at most 70% of their squared length, with each direction of k weighted by its splitting squared. Rashba's pattern makes up 0% of the spins' squared length, with the same weights.", "Spins at the conduction edge: the band's two branches lie 235 meV apart. The edge lies 0.198 Å⁻¹ from Γ, where time reversal makes them meet, and 62 meV lower than the band there. Near Γ they part by 2αk, with a linear coefficient α of 0.70 eV Å along [1 0 0], 0.40 along [0 0 1], and 0.32 at right angles to both. The spins keep mostly to one axis, along [1 0 0]. Their component along it makes up 100% of their squared length, with each direction of k weighted by its splitting squared. But the spin–orbit field that splits the branches keeps less to one axis than the spins do, since they follow it more fully along some axes than along others. The field's share, which is the largest α² over the sum of α² along α's three principal axes, is 65%, and counts as the overall share. Rashba's pattern makes up 0% of the spins' squared length, with the same weights."]}, "run_times": {"this_property": ["r²SCAN+SOC single point with band energies (36 atoms, 3×3×3 k-mesh, with a search for the band edges over many further k-points): 3.3 min on 16 vCPUs (AMD EPYC)."]}}